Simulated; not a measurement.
{"formula": "Pd2PtSb", "space_group": "F-43m", "property": "orbital make-up of the electronic states", "method": {"name": "r²SCAN, with Löwdin's projections of the states", "program": "our DFT code", "known_error": "In our tests on 61 crystals, our DFT code and VASP agreed within 0.05 eV on a centre and 1 point on a share nine times in ten, but another choice of orbitals often changes a share by 10 to 60% of itself, and typically moves a centre by 0.1 eV, or by 0.3 for an early metal's d and 0.7 for a metal's p."}, "notes": ["Our DFT code projects the states on free atoms' orbitals, made orthogonal by Löwdin's method, and our own script averages over energy, so counts and shares are approximate.", "A shell's centre is the mean energy of the middle 80% of its filled states, over all its element's atoms, and its marks are the means around their 10% and 90% points. Its count includes its share of the bonds, so a formally empty shell has one too.", "Energies are from the Fermi level, and states are counted down to −12 eV, or −17 for Sb 5s and Sb 5p. A shell may have gaps between its marks, so its centre is a mean and needn't be a level. Weight in a distant band can pull a mark far out, and the centre too.", "Densities of states are of both spins, and are converged to about 5%, except beside narrow peaks and in dips. Those at the Fermi level are averaged over about 0.1 eV, so beside a steep edge they take in its tail.", "The rest of the states lies in shells that aren't named, such as most elements' outer s, or in no orbital, as between the atoms. Most metals' empty p shells aren't projected on, so their neighbours' counts and shares take in part of that weight.", "These states are calculated without spin–orbit coupling, which would split Pt 5d and Sb 5p."], "structure": {"cell": {"a": 6.404}, "sites": [["Pd", "4a", 0, 0, 0], ["Pd", "4c", 0.25, 0.25, 0.25], ["Pt", "4b", 0.5, 0.5, 0.5], ["Sb", "4d", 0.75, 0.75, 0.75]], "relaxed_in": "r²SCAN", "starting_structure": "a calculated one from the Open Quantum Materials Database"}, "values": {"filled_shells": {"Pd 4d": {"electrons_per_atom": 9.4, "centre_eV": -2.84, "lower_mark_eV": -5.1, "upper_mark_eV": -1.2}, "Pt 5d": {"electrons_per_atom": 9.1, "centre_eV": -3.43, "lower_mark_eV": -5.6, "upper_mark_eV": -1.2}, "Sb 5s": {"electrons_per_atom": 1.6, "centre_eV": -10.46, "lower_mark_eV": -11.7, "upper_mark_eV": -3.1}, "Sb 5p": {"electrons_per_atom": 3.2, "centre_eV": -4.88, "lower_mark_eV": -6.9, "upper_mark_eV": -0.9}}, "states_at_the_fermi_level_per_eV_per_atom": 0.5, "mean_states_per_eV_per_atom_in_ranges_from_the_fermi_level": {"−1.5 to 0 eV": 1.0, "−0.3 to 0 eV": 0.49, "0 to 0.3 eV": 0.51, "0 to 1.5 eV": 0.37}, "shares_at_the_fermi_level_percent": {"Pd 4d": 33, "Pt 5d": 21, "Sb 5p": 20, "Sb 5s": 10, "the rest": 15}, "states_at_the_fermi_level_per_eV_per_atom_of_its_element": {"Pd 4d": 0.33, "Pt 5d": 0.42, "Sb 5s": 0.2, "Sb 5p": 0.41}}, "ground_state": {"method": "r²SCAN", "program": "our DFT code", "energy_above_hull_meV_per_atom": 78, "magnetic_order": "none"}, "notes_on_the_results": {"notes": ["Within 1.5 eV of the Fermi level the density of states, per eV and atom and averaged over about 0.1 eV, is highest (3.48) at the lower end of that range. Within 1.5 eV of the Fermi level it is lowest (0.18) at the upper end of that range."]}, "run_times": {"this_property": ["Our DFT code, r²SCAN single point with density of states (4 atoms, 10×10×10 k-mesh, 18×18×18 k-mesh for the density of states): 20 s on 4 vCPUs (Intel Xeon)."]}}